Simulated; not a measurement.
{"film": "amorphous Ga–Zn oxide (Ga:Zn = 1:1)", "defect": "one F in place of an O", "series": "F atoms in place of O in amorphous Ga–Zn oxide (Ga:Zn = 1:1), from site to site", "method": "Plane-wave PAW DFT in our DFT code, at the one k-point (¼, ¼, ¼) and at the film's own fixed lattice. r²SCAN found the structures, with the middle of a smooth cutoff at 330 eV in the searches and then at 540 eV. HSE06, DD-PBE0 and HISS are single points at those structures, at 510 eV. DD-PBE0 has 1/ε∞ = 0.306 of exact exchange, by the film's calculated ε∞, and HISS is a double range-separated hybrid. An even number of electrons was relaxed without spin, and then tested for a lower magnetic state in r²SCAN, but not in the hybrids. \"HSE06, relaxed\" is no single point, but has each structure converged again in HSE06. At each charge DFT relaxed starting structures about the site. Where a first round of those gave a form of the wanted sort, with an even number of electrons, a learned potential proposed more. The lowest form of that sort was taken, which needn't be the lowest in the cell. Where hops were searched, it then settled, step by step, into any lower minimum that it reaches with its charge kept, either over less than 0.2 eV or, if that minimum is no hop away, by a way no higher than its lowest hop. The film wasn't annealed about it. At +1 it's the ion F⁻ at the chosen O's site, or within 2.5 Å of it. At −1, r²SCAN searched for a form that traps two further electrons on metals, of which one lies within 4.2 Å of that site or of the ion. Where there is none, or the level (+1/−1) lies over the conduction edge, it's a shallow donor as far as this search shows, and any such trap is at most metastable. Its starts had the ion at or beside its site, so that form and level are for an ion that has had no time to diffuse away. Parting into a neutral vacancy and a distant ion is often lower, and is estimated apart, where both were calculated. That adds the vacancy's formation energy to that of the added ion that is its cell's lowest in r²SCAN, with no interaction or barrier. Charge 0 wasn't searched, since all three traps of one electron that we tested gave it to the band in a larger cell. A formation energy has the Fermi level at the same method's conduction edge, counts F from ½F₂ and O from ½O₂ at rest, and has Kumagai and Oba's correction for a charge's images. A level (q/q′) is the Fermi level at which those charges' lowest forms tie. Unless they say otherwise, levels are counted from the same method's conduction edge in the perfect cell, with its atoms at rest, so a positive one is in the band. The valence edge is that cell's highest filled level, and a level under it means that the holes would rather be in the band. Two charges' forms may lie at different places, and what is calculated from both then includes the energy of that move. The edges are from a 2×2×2 mesh through Γ. Electrons that spread over more than a quarter of the atoms are the band's, and give no value. Atoms' charges and spins, lengths and harmonic wavenumbers are r²SCAN's, the last with all but the defect's own atoms held. A free energy adds the ideal gases, those atoms' modes and an O₂'s spin states, less the chosen O's three modes for each O of the film that those atoms include or replace, and no other change in the film's vibrations or edges. To see whether the glass itself had relaxed, each of r²SCAN's forms was undone and relaxed, which can miss a gain. A form one hop away wasn't, and may include one. It's the end of a hop that was recorded, and others may end lower. In, Ga and Zn count as bonded to O, F or N within 2.65, 2.35 and 2.5 Å, and to Cl within 0.35 more. Two anions are bonded within 2.1 Å, or 2.3 with Cl. A metal's count of O leaves out an added O₂. Its bond to O is broken or made if it passes that length by 0.15 Å on both sides. Coordinates are in Å from the middle of the defect's anions, or from the O that has most of a lone hole, as are a form's distances to the chosen site and to other forms. The film's change leaves out any atom that is added or taken out, with its bonds.", "film's_making": "The film is modelled by 8 cubic, periodic and stoichiometric cells of 162 atoms, with no surface and no hydrogen of their own. A learned potential cooled each from a melt, at 10 K/ps from 1,900 to 700 K, at no pressure. r²SCAN relaxed the cells to zero pressure, though a cube keeps a shear stress of about 1 GPa, and aged them: it put a vacancy (neutral, and +2) or a proton at each O, or a hydride beside each metal atom, relaxed, undid that and relaxed again, and kept any form that was over 0.04 eV lower with no O–O or metal–metal bond. A wider search can still find lower ones. A sputtered or ALD film isn't made so, and its structure may differ.", "known_errors": "At 30 sites of ten such defects in three compositions, r²SCAN's search was repeated with up to twice the starts and other random shakes. Of their 55 forms, 51 kept their energy within 0.05 eV. The other four differed by 0.3 to 0.5 eV (20 to 35% of r²SCAN's mean gap), two each way, so a search can miss a lower form. The two that fell were among the five traps beside F or Cl, so the level (+1/−1) may well be too high, there by 0.15 eV. In cells four times as large, relaxed again in r²SCAN at the lower cutoff and with no new search, 55 formation energies moved by 0.13 eV, and 39 levels by 0.12 (root mean squares; both about 9% of that gap). Those of charged added O, of two holes and of two trapped electrons moved by up to 0.5. At the same structures, 16 r²SCAN levels differed in VASP by 0.04 eV, and 47 formation energies by 0.08 (root mean squares; 3 and 6% of that gap). From each method's conduction edge, 27 two-electron levels of added O, and of N, F or Cl in an O's place, lay on average 0.60 eV higher in r²SCAN than in the RPA with G₀W₀'s edge, and 0.42 higher in HSE06 (20 and 14% of G₀W₀'s gap). DD-PBE0's and HISS's differed from the RPA's by 2 and 4% of it (root mean squares).", "lab_check": "No energy or level of this defect in an amorphous film was compared with a measurement, so those and their trends with composition are unchecked. In crystals, the enthalpies of making ZnF₂ and GaF₃ from their metals' oxides and F₂, with O₂ given off, were compared with measured ones, at 298 K and with r²SCAN's harmonic modes. HSE06's were 2.5% off (0.05 eV for each F; a root mean square), within our bar of 0.2 eV, r²SCAN's and DD-PBE0's 3%, and HISS's 6%. In crystalline In₂O₃ and ZnO, r²SCAN's search found no form that traps further electrons. That agrees with measured films of In₂O₃ and (Mg,Zn)O, in which F is a shallow donor, though most of their F gives no carrier. HSE06's gap of amorphous InGaZnO₄ is 21% under measured ones, and DD-PBE0's and HISS's are 8 to 9% over.", "cell": {"atoms": "Ga36 Zn36 O90", "side_Å": 12.61, "film's_density_g/cm³": 5.17}, "site": "cell 1, site 138 (Ga2Zn2), an O that was chosen at random, apart from its cell's others", "that_O_in_the_perfect_film": {"its_metals_(and_how_many_O_each_has)": "Ga at 1.92 Å (4 O), Ga at 1.96 Å (4 O), Zn at 2.00 Å (4 O), Zn at 2.21 Å (4 O)", "Bader_charge_e": -1.32, "electron's_potential_energy_over_the_mean_at_O_eV": -0.34, "atoms_within_3.5_Å_of_it_xyz": "O 0.00 0.00 0.00; Ga 0.65 1.45 -1.08; Ga -1.58 0.54 1.01; Zn -1.11 -1.00 -1.33; Zn 0.52 -1.09 1.85; O -2.69 0.09 -0.34; O 2.03 1.88 0.05; O -1.28 -0.54 2.47; O -0.72 2.55 -1.52; O -1.36 -2.70 -0.48; Zn 3.01 0.20 0.71; O -1.47 2.24 1.60; O 1.06 0.94 -2.83; O 2.10 -0.13 2.45; O 1.03 -2.93 1.52"}, "cell's_gap_eV": {"r²SCAN": 1.7, "HSE06": 2.92, "DD-PBE0": 4.19, "HISS": 3.87, "HSE06, relaxed": 2.95}, "calculated_static_permittivity_in_the_correction": 10.8, "charges": [{"charge": "+1", "starting_structures": "46", "it_is": "a fluoride ion", "its_anions": [{"atom": "F", "its_metals_(and_how_many_O_each_has)": "Ga at 1.99 Å (3 O), Zn at 2.08 Å (3 O), Zn at 2.22 Å (3 O)", "Bader_charge_e": -0.79}], "from_the_chosen_site_Å": 0.29, "film's_change": {"furthest_move": "Ga by 1.15 Å", "move_over_0.5_Å": "1 Ga and 2 O", "bonds_made": "1 Ga–O"}, "atoms_within_3.5_Å_xyz": "F 0.00 0.00 0.00; Ga -1.63 0.69 0.91; Zn -1.14 -0.78 -1.55; Zn 0.50 -1.03 1.90; O -2.59 0.29 -0.56; O -1.30 -0.39 2.34; O 1.91 2.15 -0.19; O -1.34 -2.49 -0.71; Zn 2.89 0.43 0.41; O 2.08 0.05 2.20; O -1.45 2.39 1.40; O 1.01 -2.79 1.34; Ga 0.97 2.66 -1.67; O -0.82 2.74 -1.83", "its_own_atoms'_wavenumbers_cm⁻¹": [347, 294, 218], "formation_energy_eV": {"r²SCAN": -0.49, "HSE06": -0.21, "DD-PBE0": 0.31, "HISS": 0.24, "HSE06, relaxed": -0.19}, "of_which_the_images'_correction_in_r²SCAN_eV": 0.14, "to_add_for_a_free_energy_eV": {"against": "1 bar of F₂ and 0.2 bar of O₂", "100 °C": -0.07}}, {"charge": "−1", "starting_structures": "58, of which 31 shared their charge with a band, or had no bond to hold it", "it_is": "a fluoride ion, with two electrons trapped near it", "its_anions": [{"atom": "F", "its_metals_(and_how_many_O_each_has)": "Ga at 1.91 Å (3 O), Zn at 1.96 Å (3 O)", "Bader_charge_e": -0.8}], "trapped_electrons": {"of_the_highest_filled_level": "Zn with 2 O has 25% (and gains 0.63 e), Ga with 3 O has 18% (and gains 0.56 e)", "closest_of_those_metals": "Zn–Ga at 2.40 Å, against 2.79 in the perfect film"}, "from_the_chosen_site_Å": 1.2, "film's_change": {"furthest_move": "O by 1.69 Å", "move_over_0.5_Å": "2 O and 1 Ga", "bonds_broken": "1 Zn–O", "bonds_made": "1 Zn–O"}, "atoms_within_3.5_Å_xyz": "F 0.00 0.00 0.00; Ga 0.14 1.87 -0.38; Zn -1.72 -0.84 -0.43; O 1.30 2.07 0.99; O 0.47 1.62 -2.23; O 2.80 -0.27 -0.40; Zn 2.39 0.38 1.57; Zn -0.18 -0.83 2.79; O -2.92 0.32 0.60; O -1.86 -0.36 -2.37; O -1.43 2.67 -0.61; Zn 2.44 0.96 -1.89; O -1.97 -2.53 0.44; Ga -2.23 0.33 2.37", "its_own_atoms'_wavenumbers_cm⁻¹": [438, 307, 176], "trapped_electrons'_Kohn–Sham_level_from_the_conduction_edge_eV": {"r²SCAN": -0.79, "HSE06": -1.51, "DD-PBE0": -2.62, "HISS": -2.11, "HSE06, relaxed": -1.54}, "formation_energy_eV": {"r²SCAN": 0.58, "HSE06": 0.39, "DD-PBE0": -0.09, "HISS": 0.19, "HSE06, relaxed": 0.37}, "of_which_the_images'_correction_in_r²SCAN_eV": 0.11, "to_add_for_a_free_energy_eV": {"against": "1 bar of F₂ and 0.2 bar of O₂", "100 °C": -0.06}}], "between_the_charges'_forms_in_r²SCAN_Å": {"+1 and −1": 1.4}, "levels_from_the_conduction_edge_eV": {"(+1/−1)": {"r²SCAN": 0.53, "HSE06": 0.3, "DD-PBE0": -0.2, "HISS": -0.02, "HSE06, relaxed": 0.28}}, "stablest_of_these_charges_at_the_conduction_edge,_before_any_hop": {"r²SCAN": "+1", "HSE06": "+1", "DD-PBE0": "−1", "HISS": "−1", "HSE06, relaxed": "+1"}, "those_methods_agree_on_it": false, "formation_energy_of_this_site's_bare_vacancy,_before_any_settling_elsewhere,_by_charge_eV": {"+2": {"r²SCAN": 4.81, "HSE06": 5.21, "DD-PBE0": 6.35, "HISS": 6.36, "HSE06, relaxed": 5.24}, "0": {"r²SCAN": 4.47, "HSE06": 4.34, "DD-PBE0": 4.48, "HISS": 4.82, "HSE06, relaxed": 4.34}}, "energy_of_filling_it_from_½F₂,_with_electrons_at_the_conduction_edge_eV": {"from charge 0 to +1": {"r²SCAN": -4.96, "HSE06": -4.56, "DD-PBE0": -4.17, "HISS": -4.58, "HSE06, relaxed": -4.53}, "from charge +2 to +1": {"r²SCAN": -5.29, "HSE06": -5.43, "DD-PBE0": -6.05, "HISS": -6.12, "HSE06, relaxed": -5.43}}, "if_it_parts_into_that_vacancy_and_a_distant_ion": {"added_ions_compared_in_this_cell": 2, "formation_energy_of_the_lowest_at_−1_eV": {"r²SCAN": -3.55, "HSE06": -3.74, "DD-PBE0": -4.44, "HISS": -4.68, "HSE06, relaxed": -3.76}, "its_sum_with_the_neutral_vacancy's_eV": {"r²SCAN": 0.92, "HSE06": 0.6, "DD-PBE0": 0.04, "HISS": 0.14, "HSE06, relaxed": 0.58}, "that_sum_over_the_searched_form_at_−1_eV": {"r²SCAN": 0.34, "HSE06": 0.21, "DD-PBE0": 0.13, "HISS": -0.06, "HSE06, relaxed": 0.21}, "level_(+1/−1)_with_that_sum,_from_the_conduction_edge_eV": {"r²SCAN": 0.7, "HSE06": 0.41, "DD-PBE0": -0.13, "HISS": -0.05, "HSE06, relaxed": 0.39}}, "notes": ["In r²SCAN, HSE06 and relaxed HSE06 it's a shallow donor here, unless the ion can leave its site behind, and this form at −1 is at most metastable."], "note_on_the_runs": "A run of rough relaxations has up to four, with the time of all and the steps of the longest.", "run_times": ["rough r²SCAN relaxations of a search, in our DFT code, 39 runs (162 atoms): 52 to 1,823 s each on 4 vCPUs (AMD EPYC, Intel Xeon).", "relaxations with a learned potential, and not DFT (162 atoms): 5 s on one shared H100.", "r²SCAN relaxation and single point, in our DFT code, 3 runs (162 atoms): 160 to 283 s each on 8 vCPUs (AMD EPYC, Intel Xeon).", "single points in HSE06, DD-PBE0, HISS, with the search for lower states, in our DFT code, 3 runs (162 atoms): 37 to 41 s each on one H100.", "HSE06 relaxation and single point, in our DFT code, 3 runs (162 atoms): 20 to 27 s each on one H100.", "r²SCAN force constants by finite differences, in our DFT code, 3 runs (162 atoms): 166 to 367 s each on 8 vCPUs (AMD EPYC, Intel Xeon).", "the molecule F₂ in each method, with its modes, in our DFT code (2 atoms): 326 s on 8 vCPUs (Intel Xeon).", "the molecule O₂ in each method, in our DFT code (2 atoms): 79 s on one H200.", "single points in r²SCAN, HSE06, DD-PBE0, HISS, with the search for lower states, in our DFT code (162 atoms): 133 s on one H100.", "single points in HSE06, with the search for lower states, in our DFT code (162 atoms): 36 s on one H100."]}